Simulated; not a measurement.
{"material": "HfZn₂ on Si(001)", "family": "metallic compounds on silicon and germanium", "design": {"semiconductor": "Si", "face": "(001)", "contact": "HfZn2"}, "name": "HfZn₂ on Si(001)", "semiconductor": "Si", "semiconductor_face": "(001)", "contact": "HfZn2", "contact_structure": "relaxed from COD 7221109", "contact_space_group": "Fd-3m", "spin": "none, so any magnetic order is left out", "terminating_element": null, "segregated_element": null, "method": "Periodic cells of alternating semiconductor and contact, each with two interfaces and its own orientation of the contact, which takes the strain. The learned potential PET-MAD chose each cell's endings and arrangement. Our DFT code then relaxed all but the semiconductor's middle in r²SCAN (PAW, 480 eV). A barrier joins r²SCAN's Fermi level to the bulk's HSE06 band edges through the electrostatic potential in that middle, with spin–orbit coupling in the valence edge. It and the interface energy are means of the cell's two interfaces. The interface energy is against the bulk semiconductor and the strained contact, whose strain energy is the learned potential's, at the chemical potentials given, which are in the middle of any range that is left free, and against the pure element for any added atoms. That with no reservoir has each cell at the potentials that favour it least, of those that the two crystals allow. A relaxation has settled once its forces are under 0.12 eV/Å and the next step promises under 0.03 eV, or once they are under 0.35 eV/Å and two steps have gained under 0.03 eV.", "check_against_measurements": {"summary": "This method failed its comparison with measurements on such contacts. Against published barriers of 12 compound contacts on Si and Ge, half of them sputtered nitrides and most with one reading, it was 0.30 eV off (root mean square). The difference between two contacts was 0.36 eV off, which is worse than the 0.26 eV of predicting none, and had the right sign in only 7 of 18 pairs that differ by 0.2 eV or more. Three of the nitrides, including the worst miss, had an amorphous layer at the interface, which the calculation lacks, but it fails without them too. SiGe and interface energies are unchecked. So these values are this method's, and aren't known to be a real contact's.", "properties": {}}, "notes": ["every interface is clean and at 0 K; the search lets the outer 3 to 4 Å of each crystal mix, which for a reactive metal can take up most or all of the contact, as that may be only 11 Å thick", "the search is short and can miss the lowest arrangement, and the barriers have no image lowering or band bending", "the k-mesh is shifted to leave out the zone's centre, so states at a band's very edge aren't sampled; a negative barrier means that the Fermi level lies in the band, and its size is rough", "VASP supplied the band edges' small steps from the k-mesh to the true extrema, and the spin–orbit shift"], "caution": "Some of these results are doubtful; see the notes after them.", "electron_barrier_eV": 0.25, "hole_barrier_eV": 0.87, "hse06_band_gap_eV": 1.12, "interface_energy_J_per_m2": 0.36, "interface_energy_with_no_reservoir_J_per_m2": 0.64, "values_are": "means over the cells", "cells_without_a_result": 0, "barrier_standard_error_eV": 0.14, "barrier_standard_error_is": "from the difference between a cell's two interfaces", "chemical_potentials_against_the_elements_eV": {"Si": 0.0, "Hf": -0.38, "Zn": -0.19}, "cells": [{"contact_face": "(111)", "contact_strains_percent": [5.6, 1.7], "area_angstrom2": 74.0, "formula": "Hf27Si85Zn40", "electron_barrier_eV": 0.38, "hole_barrier_eV": 0.74, "interface_energy_J_per_m2": 0.2, "rough_electron_barriers_at_the_semiconductors_upper_and_lower_faces_from_the_field_in_its_middle_eV": [0.26, 0.5], "depth_of_the_deepest_atom_whose_bonding_differs_from_the_bulks_angstrom": 4.1, "k_mesh": [6, 2, 1], "largest_force_eV_per_angstrom": 0.105, "relaxation_settled": true, "thickest_mixed_layer_angstrom": 1.1, "contact_atoms": 67, "contact_atoms_over_3.6_angstrom_from_the_semiconductors": 45, "structure_from_the_learned_potential": {"lattice_angstrom": [[3.846, 3.846, 0.0], [-11.539, 7.693, 0.0], [2.647, -2.901, 37.875]], "species": ["Zn", "Zn", "Zn", "Zn", "Zn", "Zn", "Zn", "Zn", "Zn", "Hf", "Hf", "Hf", "Zn", "Zn", "Zn", "Hf", "Hf", "Hf", "Si", "Si", "Si", "Si", "Si", "Si", "Hf", "Hf", "Si", "Si", "Si", "Si", "Si", "Si", "Si", "Si", "Si", "Si", "Si", "Si", "Si", "Si", "Si", "Si", "Si", "Si", "Si", "Si", "Si", "Si", "Si", "Si", "Si", "Si", "Si", "Si", "Si", "Si", "Si", "Si", "Si", "Si", "Si", "Si", "Si", "Si", "Si", "Si", "Si", "Si", "Si", "Si", "Si", "Si", "Si", "Si", "Si", "Si", "Si", "Si", "Si", "Si", "Si", "Si", "Si", "Si", "Si", "Si", "Si", "Si", "Si", "Si", "Si", "Si", "Si", "Si", "Si", "Si", "Si", "Si", "Si", "Hf", "Zn", "Si", "Si", "Si", "Si", "Si", "Si", "Hf", "Hf", "Hf", "Zn", "Zn", "Zn", "Hf", "Hf", "Hf", "Zn", "Zn", "Zn", "Zn", "Zn", "Zn", "Zn", "Zn", "Zn", "Hf", "Hf", "Hf", "Zn", "Zn", "Zn", "Hf", "Hf", "Hf", "Zn", "Zn", "Zn", "Zn", "Zn", "Zn", "Zn", "Zn", "Zn", "Hf", "Hf", "Hf", "Zn", "Zn", "Zn", "Hf", "Hf", "Hf"], "cartesian_positions_angstrom": [[1.174, 4.428, -14.227], [-0.763, 2.502, -14.192], [-9.155, 6.988, -14.237], [-7.234, 8.898, -14.22], [-3.346, 3.167, -14.228], [-2.098, 7.617, -14.286], [-4.658, 8.264, -14.236], [-3.988, 5.729, -14.287], [-9.778, 9.55, -14.118], [-7.838, 11.413, -12.642], [-6.582, 6.352, -12.737], [-1.356, 5.067, -12.794], [-5.709, 9.376, -12.204], [-4.602, 4.356, -12.282], [0.753, 3.076, -12.056], [-2.268, 2.107, -11.608], [-8.728, 8.38, -11.545], [-3.554, 7.197, -11.522], [0.118, 1.284, -10.39], [-2.823, 4.591, -10.646], [-6.177, 7.69, -10.412], [-7.386, 10.233, -10.197], [-7.821, 5.852, -10.312], [-0.96, 6.528, -10.526], [-0.332, 4.054, -9.586], [-5.223, 5.36, -9.547], [-9.538, 9.574, -8.99], [-2.023, 1.871, -8.934], [-5.658, 9.75, -8.669], [-2.451, 5.987, -8.704], [-1.969, 3.83, -7.462], [-5.744, 7.539, -7.668], [1.953, 3.821, -7.567], [-9.555, 7.828, -7.386], [-5.861, 4.028, -7.348], [3.855, 3.848, -6.126], [-3.94, 7.706, -6.098], [-7.596, 7.698, -6.143], [0.015, 3.838, -6.146], [-3.889, 3.838, -6.105], [0.0, 1.923, -4.76], [-7.693, 5.77, -4.76], [-7.693, 9.616, -4.76], [0.0, 5.77, -4.76], [-3.846, 5.77, -4.76], [-5.77, 9.616, -3.4], [-1.923, 5.77, -3.4], [-5.77, 5.77, -3.4], [1.923, 1.923, -3.4], [-1.923, 1.923, -3.4], [-9.616, 7.693, -2.04], [-1.923, 7.693, -2.04], [-5.77, 7.693, -2.04], [1.923, 3.846, -2.04], [-1.923, 3.846, -2.04], [-3.846, 7.693, -0.68], [0.0, 3.846, -0.68], [-3.846, 3.846, -0.68], [-7.693, 7.693, -0.68], [3.846, 3.846, -0.68], [-7.693, 5.77, 0.68], [0.0, 5.77, 0.68], [-3.846, 5.77, 0.68], [-7.693, 9.616, 0.68], [0.0, 1.923, 0.68], [-1.923, 5.77, 2.04], [1.923, 1.923, 2.04], [-1.923, 1.923, 2.04], [-5.77, 5.77, 2.04], [-5.77, 9.616, 2.04], [-1.923, 7.693, 3.4], [1.923, 3.846, 3.4], [-1.923, 3.846, 3.4], [-5.77, 7.693, 3.4], [-9.616, 7.693, 3.4], [0.0, 3.846, 4.76], [-7.693, 7.693, 4.76], [3.846, 3.846, 4.76], [-3.846, 3.846, 4.76], [-3.846, 7.693, 4.76], [-0.014, 5.766, 6.118], [-7.703, 9.607, 6.153], [0.036, 1.918, 6.165], [-3.88, 5.758, 6.095], [-7.698, 5.791, 6.087], [-5.794, 5.772, 7.444], [-1.972, 5.79, 7.448], [-5.737, 9.683, 7.464], [-1.941, 1.848, 7.472], [-9.588, 9.57, 7.603], [-5.542, 7.736, 8.675], [-2.093, 3.821, 8.731], [-2.007, 7.714, 8.844], [2.03, 3.826, 8.92], [-9.486, 7.625, 9.005], [-0.064, 3.611, 9.951], [-7.388, 7.794, 9.992], [-4.005, 3.78, 10.225], [-3.882, 7.725, 10.317], [-1.912, 5.532, 10.884], [2.969, 4.206, 11.152], [-9.958, 7.462, 11.404], [-7.139, 6.013, 11.471], [-7.938, 9.425, 11.573], [-4.662, 5.859, 11.682], [0.491, 4.86, 11.836], [-1.391, 2.916, 11.836], [-5.347, 8.588, 12.693], [1.105, 2.212, 12.74], [-3.847, 3.493, 12.886], [-2.911, 6.531, 13.348], [-8.235, 7.635, 13.353], [-1.673, 1.202, 13.566], [-7.363, 10.708, 13.827], [-6.1, 5.615, 13.919], [-0.946, 4.378, 14.034], [-4.161, 7.541, 15.342], [-9.282, 8.789, 15.4], [-6.729, 8.152, 15.402], [-8.674, 6.222, 15.408], [-3.499, 5.008, 15.454], [-1.572, 6.937, 15.485], [-2.847, 2.41, 15.504], [-0.263, 1.756, 15.513], [1.617, 3.636, 15.509], [-0.933, 4.316, 17.049], [-7.348, 10.694, 16.961], [-6.063, 5.611, 16.983], [1.228, 2.146, 17.516], [-5.206, 8.572, 17.466], [-3.92, 3.496, 17.514], [-1.782, 1.313, 18.014], [-8.214, 7.722, 17.98], [-3.084, 6.475, 17.989], [-10.757, 8.355, 19.536], [-5.641, 7.097, 19.544], [-0.511, 5.82, 19.545], [-8.823, 10.287, 19.545], [-7.565, 5.174, 19.542], [-2.437, 3.892, 19.557], [0.142, 3.24, 19.545], [-6.27, 9.646, 19.534], [-5.009, 4.541, 19.557], [-1.783, 1.316, 21.08], [-8.179, 7.721, 21.11], [-3.086, 6.448, 21.09], [-7.316, 10.726, 21.603], [-6.087, 5.615, 21.613], [-0.943, 4.324, 21.572], [1.209, 2.164, 22.051], [-5.204, 8.591, 22.118], [-3.946, 3.456, 22.085]]}, "structure_relaxed_in_r2scan": {"lattice_angstrom": [[3.846, 3.846, 0.0], [-11.539, 7.693, 0.0], [2.7, -2.921, 37.923]], "species": ["Zn", "Zn", "Zn", "Zn", "Zn", "Zn", "Zn", "Zn", "Zn", "Hf", "Hf", "Hf", "Zn", "Zn", "Zn", "Hf", "Hf", "Hf", "Si", "Si", "Si", "Si", "Si", "Si", "Hf", "Hf", "Si", "Si", "Si", "Si", "Si", "Si", "Si", "Si", "Si", "Si", "Si", "Si", "Si", "Si", "Si", "Si", "Si", "Si", "Si", "Si", "Si", "Si", "Si", "Si", "Si", "Si", "Si", "Si", "Si", "Si", "Si", "Si", "Si", "Si", "Si", "Si", "Si", "Si", "Si", "Si", "Si", "Si", "Si", "Si", "Si", "Si", "Si", "Si", "Si", "Si", "Si", "Si", "Si", "Si", "Si", "Si", "Si", "Si", "Si", "Si", "Si", "Si", "Si", "Si", "Si", "Si", "Si", "Si", "Si", "Si", "Si", "Si", "Si", "Hf", "Zn", "Si", "Si", "Si", "Si", "Si", "Si", "Hf", "Hf", "Hf", "Zn", "Zn", "Zn", "Hf", "Hf", "Hf", "Zn", "Zn", "Zn", "Zn", "Zn", "Zn", "Zn", "Zn", "Zn", "Hf", "Hf", "Hf", "Zn", "Zn", "Zn", "Hf", "Hf", "Hf", "Zn", "Zn", "Zn", "Zn", "Zn", "Zn", "Zn", "Zn", "Zn", "Hf", "Hf", "Hf", "Zn", "Zn", "Zn", "Hf", "Hf", "Hf"], "cartesian_positions_angstrom": [[1.149, 4.426, -14.226], [-0.798, 2.501, -14.198], [-9.213, 6.984, -14.26], [-7.285, 8.899, -14.23], [-3.389, 3.15, -14.245], [-2.135, 7.62, -14.298], [-4.691, 8.261, -14.256], [-4.016, 5.727, -14.311], [-9.824, 9.548, -14.127], [-7.887, 11.385, -12.609], [-6.629, 6.325, -12.793], [-1.388, 5.069, -12.822], [-5.739, 9.357, -12.22], [-4.633, 4.394, -12.294], [0.69, 3.084, -12.049], [-2.295, 2.111, -11.596], [-8.767, 8.376, -11.545], [-3.593, 7.205, -11.556], [0.084, 1.328, -10.397], [-2.85, 4.607, -10.646], [-6.233, 7.671, -10.422], [-7.426, 10.184, -10.174], [-7.844, 5.827, -10.334], [-1.01, 6.508, -10.56], [-0.303, 4.086, -9.551], [-5.269, 5.344, -9.569], [-9.549, 9.558, -8.978], [-1.95, 1.857, -8.94], [-5.675, 9.768, -8.672], [-2.441, 5.978, -8.691], [-1.944, 3.797, -7.446], [-5.717, 7.557, -7.678], [1.967, 3.807, -7.559], [-9.542, 7.827, -7.368], [-5.848, 4.038, -7.337], [3.863, 3.847, -6.111], [-3.932, 7.706, -6.095], [-7.57, 7.703, -6.138], [0.022, 3.836, -6.142], [-3.878, 3.833, -6.106], [0.0, 1.923, -4.76], [-7.693, 5.77, -4.76], [-7.693, 9.616, -4.76], [0.0, 5.77, -4.76], [-3.846, 5.77, -4.76], [-5.77, 9.616, -3.4], [-1.923, 5.77, -3.4], [-5.77, 5.77, -3.4], [1.923, 1.923, -3.4], [-1.923, 1.923, -3.4], [-9.616, 7.693, -2.04], [-1.923, 7.693, -2.04], [-5.77, 7.693, -2.04], [1.923, 3.846, -2.04], [-1.923, 3.846, -2.04], [-3.846, 7.693, -0.68], [0.0, 3.846, -0.68], [-3.846, 3.846, -0.68], [-7.693, 7.693, -0.68], [3.846, 3.846, -0.68], [-7.693, 5.77, 0.68], [0.0, 5.77, 0.68], [-3.846, 5.77, 0.68], [-7.693, 9.616, 0.68], [0.0, 1.923, 0.68], [-1.923, 5.77, 2.04], [1.923, 1.923, 2.04], [-1.923, 1.923, 2.04], [-5.77, 5.77, 2.04], [-5.77, 9.616, 2.04], [-1.923, 7.693, 3.4], [1.923, 3.846, 3.4], [-1.923, 3.846, 3.4], [-5.77, 7.693, 3.4], [-9.616, 7.693, 3.4], [0.0, 3.846, 4.76], [-7.693, 7.693, 4.76], [3.846, 3.846, 4.76], [-3.846, 3.846, 4.76], [-3.846, 7.693, 4.76], [-0.024, 5.769, 6.115], [-7.713, 9.604, 6.149], [0.028, 1.927, 6.16], [-3.875, 5.762, 6.088], [-7.7, 5.794, 6.083], [-5.79, 5.774, 7.429], [-1.981, 5.799, 7.456], [-5.745, 9.687, 7.446], [-1.951, 1.845, 7.46], [-9.599, 9.587, 7.599], [-5.543, 7.741, 8.661], [-2.13, 3.826, 8.706], [-2.015, 7.74, 8.859], [2.017, 3.842, 8.927], [-9.503, 7.63, 8.992], [-0.094, 3.646, 9.939], [-7.4, 7.769, 9.965], [-3.995, 3.822, 10.239], [-3.91, 7.737, 10.319], [-1.905, 5.572, 10.842], [2.955, 4.156, 11.18], [-9.947, 7.428, 11.385], [-7.126, 5.996, 11.442], [-7.93, 9.398, 11.571], [-4.635, 5.85, 11.683], [0.468, 4.83, 11.87], [-1.366, 2.96, 11.847], [-5.309, 8.592, 12.698], [1.125, 2.183, 12.719], [-3.828, 3.486, 12.87], [-2.9, 6.488, 13.333], [-8.22, 7.633, 13.356], [-1.653, 1.208, 13.556], [-7.357, 10.73, 13.837], [-6.107, 5.602, 13.896], [-0.927, 4.368, 14.07], [-4.156, 7.52, 15.337], [-9.273, 8.787, 15.4], [-6.725, 8.134, 15.423], [-8.671, 6.206, 15.401], [-3.494, 4.996, 15.454], [-1.57, 6.929, 15.474], [-2.85, 2.398, 15.505], [-0.255, 1.747, 15.515], [1.639, 3.63, 15.508], [-0.924, 4.3, 17.062], [-7.342, 10.671, 16.984], [-6.042, 5.603, 17.002], [1.237, 2.132, 17.519], [-5.198, 8.562, 17.47], [-3.919, 3.491, 17.516], [-1.764, 1.297, 18.015], [-8.213, 7.709, 17.988], [-3.071, 6.482, 18.001], [-10.752, 8.351, 19.562], [-5.63, 7.087, 19.56], [-0.504, 5.809, 19.562], [-8.821, 10.278, 19.565], [-7.559, 5.166, 19.556], [-2.428, 3.877, 19.564], [0.148, 3.229, 19.556], [-6.268, 9.636, 19.552], [-5.003, 4.527, 19.571], [-1.795, 1.303, 21.109], [-8.16, 7.716, 21.138], [-3.086, 6.432, 21.114], [-7.299, 10.713, 21.633], [-6.082, 5.602, 21.64], [-0.938, 4.307, 21.596], [1.207, 2.148, 22.072], [-5.186, 8.603, 22.146], [-3.946, 3.466, 22.1]]}}, {"contact_face": "(311)", "contact_strains_percent": [5.6, -4.4], "area_angstrom2": 44.4, "formula": "Hf16Si50Zn24", "electron_barrier_eV": 0.12, "hole_barrier_eV": 1.0, "interface_energy_J_per_m2": 0.51, "rough_electron_barriers_at_the_semiconductors_upper_and_lower_faces_from_the_field_in_its_middle_eV": [-0.13, 0.38], "depth_of_the_deepest_atom_whose_bonding_differs_from_the_bulks_angstrom": 4.1, "k_mesh": [6, 4, 1], "largest_force_eV_per_angstrom": 0.063, "relaxation_settled": true, "thickest_mixed_layer_angstrom": 2.2, "contact_atoms": 40, "contact_atoms_over_3.6_angstrom_from_the_semiconductors": 22, "structure_from_the_learned_potential": {"lattice_angstrom": [[3.846, 3.846, 0.0], [-7.693, 3.846, 0.0], [-1.39, 3.156, 36.489]], "species": ["Hf", "Zn", "Zn", "Zn", "Hf", "Zn", "Zn", "Zn", "Zn", "Hf", "Hf", "Si", "Si", "Si", "Si", "Si", "Hf", "Hf", "Si", "Si", "Si", "Si", "Si", "Si", "Si", "Si", "Si", "Si", "Si", "Si", "Si", "Si", "Si", "Si", "Si", "Si", "Si", "Si", "Si", "Si", "Si", "Si", "Si", "Si", "Si", "Si", "Si", "Si", "Si", "Si", "Si", "Si", "Si", "Si", "Si", "Si", "Si", "Si", "Si", "Si", "Hf", "Hf", "Si", "Si", "Si", "Zn", "Hf", "Zn", "Zn", "Zn", "Hf", "Zn", "Hf", "Zn", "Zn", "Zn", "Hf", "Zn", "Hf", "Zn", "Zn", "Zn", "Hf", "Zn", "Hf", "Zn", "Zn", "Zn", "Hf", "Zn"], "cartesian_positions_angstrom": [[-3.122, 6.988, -15.591], [-2.221, 4.216, -15.365], [-4.176, 2.26, -15.308], [1.58, 2.336, -15.268], [-1.378, 1.429, -15.093], [-4.519, 4.569, -14.369], [-2.902, 3.075, -13.254], [0.912, 0.966, -13.21], [2.921, 2.97, -13.1], [0.099, 3.776, -13.085], [-2.086, 5.887, -12.892], [-1.445, 1.46, -12.46], [-4.519, 4.093, -11.711], [-0.118, 5.704, -10.88], [0.219, 1.874, -10.821], [-3.758, 6.044, -10.629], [-1.911, 3.705, -10.529], [1.887, 3.962, -10.285], [-1.935, 5.831, -9.005], [1.284, 1.92, -8.62], [-1.08, 1.972, -8.564], [-1.906, 3.928, -7.519], [-5.764, 3.805, -7.531], [1.924, 3.883, -7.429], [-3.838, 3.838, -6.163], [3.872, 3.803, -6.116], [-0.01, 3.892, -6.11], [-3.846, 5.77, -4.76], [0.0, 1.923, -4.76], [0.0, 5.77, -4.76], [-1.923, 1.923, -3.4], [-1.923, 5.77, -3.4], [1.923, 1.923, -3.4], [-1.923, 3.846, -2.04], [-5.77, 3.846, -2.04], [1.923, 3.846, -2.04], [3.846, 3.846, -0.68], [0.0, 3.846, -0.68], [-3.846, 3.846, -0.68], [0.0, 1.923, 0.68], [0.0, 5.77, 0.68], [-3.846, 5.77, 0.68], [-1.923, 5.77, 2.04], [1.923, 1.923, 2.04], [-1.923, 1.923, 2.04], [-5.77, 3.846, 3.4], [1.923, 3.846, 3.4], [-1.923, 3.846, 3.4], [0.0, 3.846, 4.76], [-3.846, 3.846, 4.76], [0.0, 0.0, 4.76], [-0.015, 5.77, 6.136], [-3.882, 5.763, 6.127], [0.033, 1.926, 6.066], [-1.986, 5.814, 7.48], [-1.839, 1.971, 7.454], [1.878, 1.907, 7.494], [1.968, 3.854, 8.806], [-5.869, 3.869, 8.965], [-1.944, 3.903, 8.947], [0.01, 5.752, 9.233], [-0.005, 2.25, 9.753], [-4.034, 6.995, 10.258], [-3.878, 4.435, 10.318], [0.868, 4.66, 11.335], [-6.138, 4.322, 11.568], [-1.787, 3.452, 11.807], [-4.72, 2.479, 12.271], [-0.773, 0.789, 12.483], [0.978, 2.593, 12.567], [-3.77, 5.655, 12.67], [0.758, 4.944, 13.758], [-6.235, 4.218, 14.379], [-3.472, 3.391, 14.519], [2.352, 3.324, 14.605], [-1.556, 5.28, 14.59], [-0.693, 2.496, 14.926], [-3.801, 5.608, 15.704], [0.742, 4.915, 16.543], [-2.245, 4.04, 16.793], [1.611, 2.124, 16.8], [-0.313, 0.198, 16.799], [-5.203, 3.166, 17.079], [-0.662, 2.476, 17.9], [-3.805, 5.617, 18.696], [-6.767, 4.743, 18.976], [-2.94, 2.811, 18.992], [-1.007, 4.749, 18.995], [1.774, 3.872, 19.242], [-5.196, 3.173, 20.094]]}, "structure_relaxed_in_r2scan": {"lattice_angstrom": [[3.846, 3.846, 0.0], [-7.693, 3.846, 0.0], [-1.402, 3.153, 36.538]], "species": ["Hf", "Zn", "Zn", "Zn", "Hf", "Zn", "Zn", "Zn", "Zn", "Hf", "Hf", "Si", "Si", "Si", "Si", "Si", "Hf", "Hf", "Si", "Si", "Si", "Si", "Si", "Si", "Si", "Si", "Si", "Si", "Si", "Si", "Si", "Si", "Si", "Si", "Si", "Si", "Si", "Si", "Si", "Si", "Si", "Si", "Si", "Si", "Si", "Si", "Si", "Si", "Si", "Si", "Si", "Si", "Si", "Si", "Si", "Si", "Si", "Si", "Si", "Si", "Hf", "Hf", "Si", "Si", "Si", "Zn", "Hf", "Zn", "Zn", "Zn", "Hf", "Zn", "Hf", "Zn", "Zn", "Zn", "Hf", "Zn", "Hf", "Zn", "Zn", "Zn", "Hf", "Zn", "Hf", "Zn", "Zn", "Zn", "Hf", "Zn"], "cartesian_positions_angstrom": [[-3.133, 6.987, -15.619], [-2.22, 4.215, -15.378], [-4.173, 2.278, -15.321], [1.583, 2.332, -15.282], [-1.38, 1.435, -15.1], [-4.518, 4.584, -14.372], [-2.896, 3.1, -13.254], [0.904, 0.975, -13.21], [2.904, 2.982, -13.12], [0.101, 3.774, -13.077], [-2.118, 5.889, -12.881], [-1.49, 1.464, -12.438], [-4.512, 4.084, -11.707], [-0.173, 5.728, -10.848], [0.159, 1.902, -10.794], [-3.754, 6.054, -10.642], [-1.972, 3.7, -10.504], [1.853, 3.958, -10.252], [-1.963, 5.817, -8.97], [1.285, 1.898, -8.624], [-1.064, 1.985, -8.563], [-1.899, 3.941, -7.496], [-5.756, 3.8, -7.519], [1.938, 3.864, -7.435], [-3.83, 3.84, -6.15], [3.876, 3.815, -6.111], [0.001, 3.88, -6.107], [-3.846, 5.77, -4.76], [0.0, 1.923, -4.76], [0.0, 5.77, -4.76], [-1.923, 1.923, -3.4], [-1.923, 5.77, -3.4], [1.923, 1.923, -3.4], [-1.923, 3.846, -2.04], [-5.77, 3.846, -2.04], [1.923, 3.846, -2.04], [3.846, 3.846, -0.68], [0.0, 3.846, -0.68], [-3.846, 3.846, -0.68], [0.0, 1.923, 0.68], [0.0, 5.77, 0.68], [-3.846, 5.77, 0.68], [-1.923, 5.77, 2.04], [1.923, 1.923, 2.04], [-1.923, 1.923, 2.04], [-5.77, 3.846, 3.4], [1.923, 3.846, 3.4], [-1.923, 3.846, 3.4], [0.0, 3.846, 4.76], [-3.846, 3.846, 4.76], [0.0, 0.0, 4.76], [-0.024, 5.764, 6.14], [-3.893, 5.767, 6.113], [0.032, 1.929, 6.072], [-2.003, 5.838, 7.457], [-1.822, 2.003, 7.45], [1.884, 1.931, 7.496], [1.97, 3.887, 8.826], [-5.861, 3.88, 8.933], [-1.969, 3.915, 8.946], [0.01, 5.744, 9.216], [-0.025, 2.268, 9.73], [-3.959, 7.075, 10.179], [-3.94, 4.431, 10.289], [0.806, 4.65, 11.35], [-6.148, 4.354, 11.549], [-1.844, 3.458, 11.716], [-4.744, 2.485, 12.267], [-0.799, 0.803, 12.467], [0.968, 2.607, 12.588], [-3.788, 5.682, 12.618], [0.766, 4.958, 13.775], [-6.219, 4.211, 14.358], [-3.47, 3.405, 14.499], [2.362, 3.332, 14.612], [-1.556, 5.281, 14.595], [-0.681, 2.494, 14.941], [-3.806, 5.605, 15.699], [0.742, 4.89, 16.555], [-2.263, 4.03, 16.804], [1.617, 2.108, 16.802], [-0.304, 0.19, 16.811], [-5.194, 3.175, 17.101], [-0.668, 2.47, 17.92], [-3.793, 5.626, 18.714], [-6.772, 4.747, 19.005], [-2.948, 2.813, 19.02], [-1.013, 4.744, 19.024], [1.768, 3.855, 19.269], [-5.198, 3.184, 20.137]]}}], "notes_on_the_results": {"notes": ["at electron barriers under 0.11 eV the Fermi level is inside r²SCAN's own conduction band, whose electrons may hold the barrier up", "in 1 of its 2 cells the two crystals have mixed, so the interface isn't abrupt: the barrier there is that of the mixed layer found, and not of the contact's own crystal and face, and the interface energy includes the heat of that reaction, as far as this thin cell and short search let it go", "the search could add or remove atoms at the chemical potentials given, as if from a reservoir, and the interface energy includes what that gained; had the two crystals been their only source, with pure elements left over, the same cells would give 0.64 J/m², or less if those elements reacted in turn"]}, "run_times": ["structure search with the learned potential PET-MAD, 3 runs (90 to 152 atoms): 574 to 729 s each on 16 vCPUs (AMD EPYC).", "r²SCAN relaxation in our DFT code, 2 runs (90 to 152 atoms): 118 to 226 s each on 16 vCPUs (AMD EPYC).", "r²SCAN single point in our DFT code (152 atoms): 1,711 s on 16 vCPUs (Intel Xeon).", "r²SCAN single point in our DFT code (90 atoms): 158 s on 16 vCPUs (Intel Xeon)."]}